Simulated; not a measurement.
{"formula": "CuC4N10H10Cl2", "space_group": "P-1", "property": "magnetic ordering temperature, exchange couplings and magnons", "method": {"name": "r²SCAN+rVV10 fit to collinear orders' energies, with a classical Monte Carlo", "program": "The DFT code and UppASD 6.0.2", "known_error": "Our tests had too few crystals with such spins to give its error."}, "notes": ["These values belong to the calculated collinear order, which may well not be the real one, and another order would have others.", "The couplings are from the energies of collinear orders, with the relaxed crystal held. 14 runs were made, in cells of up to 54 atoms. The k-meshes have 18 to 24 points.", "This fit gave KCuF₃ five times its measured temperature, so with spins on Cu its temperatures may be far too high.", "The model leaves out anisotropy, which can hold a collinear order against a small gain.", "The Curie–Weiss temperature is much rougher than an ordering temperature, and can have the wrong sign where couplings compete.", "A coupling's neighbours are the number of such pairs that an atom of its first site has, on average.", "With the same couplings, quantum spins S would have mean-field and Curie–Weiss temperatures (S + 1)/S times as large as these classical ones.", "The remaining notes are on the crystal's structure and ground state.", "r²SCAN binds monovalent Cu in halides too weakly against divalent Cu and the metal, by 0.3 to 0.5 eV for each Cu atom in our tests against measurement. So it makes the real CuCl, CuBr and CuI unstable, and halides with less Cu too stable.", "Without a U, the gap in r²SCAN+rVV10 of a compound with moments on an open d shell can be several times too narrow.", "r²SCAN+rVV10 can choose the wrong magnetic order, or give one to a crystal that really has none."], "caution": "Some of these results are doubtful; see the notes after them.", "values": {"curie_temperature_K": null, "mean_field_temperature_K": null, "curie_weiss_temperature_K": -0.75, "model_keeps_the_order": false, "magnon_bandwidth_meV": null, "mean_spins_with_what_they_induce_μB": {"Cu": 1.0}, "chief_couplings": [{"pair": "Cu–Cu", "distance_Å": 5.09, "neighbours": 2, "J_meV": -0.01}, {"pair": "Cu–Cu", "distance_Å": 7.95, "neighbours": 2, "J_meV": -0.07}, {"pair": "Cu–Cu", "distance_Å": 8.88, "neighbours": 2, "J_meV": -0.02}]}, "structure": {"cell": {"a": 5.086, "b": 6.175, "c": 8.884, "alpha": 101.04, "beta": 102.18, "gamma": 90.77}, "sites": [["Cu", "1a", 0, 0, 0], ["C", "2i", 0.3086, 0.7361, 0.5327], ["C", "2i", 0.4692, 0.7853, 0.1792], ["N", "2i", 0.156, 0.89, 0.3029], ["N", "2i", 0.2359, 0.8905, 0.1706], ["N", "2i", 0.3388, 0.7894, 0.385], ["N", "2i", 0.3856, 0.2409, 0.9348], ["N", "2i", 0.4605, 0.2796, 0.6838], ["H", "2i", 0.2273, 0.5661, 0.5108], ["H", "2i", 0.1705, 0.8486, 0.5802], ["H", "2i", 0.2502, 0.3602, 0.9242], ["H", "2i", 0.506, 0.7513, 0.6119], ["H", "2i", 0.4939, 0.7358, 0.9556], ["Cl", "2i", 0.0224, 0.6688, 0.8302]], "relaxed_in": "r²SCAN+rVV10", "starting_structure": "a measured one from the Crystallography Open Database"}, "ground_state": {"method": "r²SCAN+rVV10", "program": "dft", "energy_above_hull_meV_per_atom": 254, "magnetic_order": "ferromagnetic", "kind_of_order_is_decided_in_this_method": false}, "notes_on_the_results": {"notes": ["They are fitted to E = −Σ J e·e over pairs of unit vectors, so a positive J favours parallel spins. There are 5 couplings, out to 9.3 Å, which take in those of longer bonds. Of the couplings, 2 are too small to tell from none, and taken as none. The fit has no separate term for one bond within that reach, at 8.05 Å, so its coupling is either missing or taken in by others. The fit misses the energies by 0.01 meV per spin, where those energies span 0.20 meV per spin. One of the orders lies 0.19 meV per spin below the calculated order.", "All of one atom's couplings add up to: Cu −0.19 meV.", "Cooled in UppASD, the model ends in another collinear order, 0.19 meV per spin below this order. In that state the Cu–Cu pairs at 7.95 Å that are parallel in this order have a mean cosine of −1.00, and the Cu–Cu pairs at 8.88 Å that are parallel in this order have a mean cosine of −1.00.", "In a classical Monte Carlo (UppASD) the cooled state orders at 0.44 K, against 0.75 K in mean field. Since that state isn't the collinear order that was calculated, neither of its temperatures is given as a value. The order's stiffness depends on distant couplings, which stand in for all longer ones, so the Monte Carlo's figure is rough.", "The remaining notes are on the crystal's structure and ground state.", "Its volume ends 5% smaller than in the measured structure from which it began. The calculation leaves out thermal and zero-point expansion.", "The magnetic order is undecided, since the lowest states are too close to rank with confidence.", "The gap depends on the order: in r²SCAN+rVV10 and on the same k-points, another state, with opposed spins and no net moment, has a gap that is 0.07 eV wider."]}, "run_times": {"this_property": ["r²SCAN+rVV10 single point, 14 runs (54 atoms, spin-polarised): from 9 s to 28 s (both of those: 20 k-points) on 16 vCPUs, summing to 3.4 min.", "UppASD, classical Heisenberg Monte Carlo temperature scan with the model's ground state (1 spin and 3 couplings per cell, supercells of some thousands of spins): 30 s on 16 vCPUs (AMD EPYC).", "Together these used 63 vCPU-minutes."]}}